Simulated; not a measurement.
{"step": "AlH(CH3)F* → Al(CH3)F* + H*", "face": "Al₃Ta(110)", "about": "Part of a network of reactions for the thermal atomic layer deposition of Al3Ta on itself. The slab was cut from the crystal at rev-vdW-DF2's lattice (a = 3.846, c = 8.550 Å), and is 8.1 Å thick, with its lowest 57% of atoms held and Al outermost. In rev-vdW-DF2 it had the lowest surface energy of 23 endings of 9 low-index faces that aren't polar, each in its smallest cell, at chemical potentials midway between those of the film's equilibria with its two neighbouring solids. In rev-vdW-DF2's tests of this slab with Cl, CO and an adatom, a finer k-mesh than the energies' moved an energy of adsorption by up to 0.01 eV (0.7%), a wider cell (where the site was the same) by 0.01 eV (0.6%), and more held layers by 0.04 eV (2.3%), where the percentages are of those energies' mean size.", "method": "Plane-wave PAW DFT in our DFT code. rev-vdW-DF2 made the structures and vibrations, from starts that learned potentials proposed, and r²SCAN+rVV10, optB88-vdW and RPBE are single points on those structures. optB88-vdW is close kin to rev-vdW-DF2, so their agreement shows little, and RPBE has no dispersion, so it binds large fragments too weakly. A star marks what is adsorbed. Each fragment is alone in its cell on a clean face, where a film that grows is crowded and rough. Energies are electronic, with no zero-point energy unless they say so. The slab is Al66Ta18, with its lowest 48 atoms held, in a cell of 1.40 nm² by 25 Å, with a dipole correction. Its k-mesh is 2×2 shifted for structures and 3×3 for energies, which are extrapolated from a Gaussian smearing of 0.2 eV. Each energy had a search for lower electronic states. rev-vdW-DF2's also tested for a magnet, and the other methods have spin only where it found one. Wavenumbers are with the slab held still, so by the reduced mass the stretch of a bond to one of its atoms is too low, by up to about half where that atom is much the lighter. Reactants and products are each at their lowest found, and apart, from runs that aren't among those timed here. Free molecules and solids were relaxed in rev-vdW-DF2 too, in cells and meshes of their own, and each method has one cutoff for them and the slab. Atoms count as bonded within 1.22 times the sum of their covalent radii plus 0.1 Å, and hollows of different stacking aren't told apart.", "search": "The learned potential PET-MAD began 18 scans and 40 guesses with the bonds half made, and refined the lowest, which it also tried at 24 other places. Another learned potential climbed from 32 copies of the lowest tops. DFT tried 3 of the lowest paths, and a lower one may exist. Moves between sites and conformers are taken to be faster than the step. One calculator jumped between all these structures, which is the likely cause of any warning on its trajectory's energy.", "known_errors": ["Against 15 barriers of small molecules on Ru, Rh, Ir and NiAl, derived from measurements (three are those of functionals that match molecular beams, one of them RPBE), the mean absolute error was 0.41 eV (46% of the mean size) in rev-vdW-DF2, 0.50 (55%) in r²SCAN+rVV10, 0.35 (39%) in optB88-vdW and 0.16 (18%) in RPBE. On average rev-vdW-DF2 put the 7 from the gas 0.56 eV (77%) too low, the 5 splittings on the surface 0.29 eV (31%) too low and the 3 recombinations 0.28 eV (22%) too high. In rev-vdW-DF2, 29 differences between them of over 0.2 eV (0.87 on average) were 58% off, and 86% had the right sign. So rev-vdW-DF2 missed our pass mark (0.2 eV and 25%, with differences under 50% off and 85% right in sign). RPBE met it. Trends between faces are barely tested. No measured case had a halogen, a precursor or a large ligand, or was on Mo or a silicide.", "In all 26 whole reactions that were checked against tabulated enthalpies (of metal halides, carbonyls and RuO₄), all four methods put the way from the gaseous precursor to the film too far uphill, by a mean 1.6 to 1.9 eV a molecule (47% to 57% of the mean size). Their spread doesn't show this error, and how it's shared among the steps is unknown.", "A random 162 steps were searched again on PET-MAD alone, about three times as hard and from another seed. In rev-vdW-DF2 its top was over 0.1 eV lower (about 14% of a typical barrier) in 24, and that much higher in 11. Only 10 of the lower ones were converged saddles that lead to the products, and those were at most 0.5 eV lower.", "As a test of the program alone, VASP made r²SCAN+rVV10 single points on the same structures for 1099 steps of smaller fragments without spin. Its barriers differed from our DFT code's by a mean 0.004 eV (0.6% of their mean size), and by at most 0.03."], "outcome": "The top is a saddle that was converged on DFT's forces, with a negative curvature along its mode. DFT relaxations from its two sides gave the structures before and after it. Those could stop at 0.05 eV/Å, so either may be a shelf and no true minimum.", "top_above_the_reactants_eV": {"rev-vdW-DF2": 0.62, "r²SCAN+rVV10": 0.69, "optB88-vdW": 0.65, "RPBE": 0.61, "range": "0.08 eV, 12% of their mean size (0.07 eV without RPBE)"}, "top_above_the_free_molecule_eV": {"rev-vdW-DF2": -1.4, "r²SCAN+rVV10": -1.63, "optB88-vdW": -1.35, "RPBE": -0.85, "range": "0.78 eV, 60% of their mean size (0.28 eV without RPBE)", "signs": "agree"}, "reaction_energy_eV": {"rev-vdW-DF2": 0.64, "r²SCAN+rVV10": 0.71, "optB88-vdW": 0.67, "RPBE": 0.62, "range": "0.09 eV, 14% of their mean size (0.07 eV without RPBE)", "signs": "agree"}, "rates": {"about": "By transition-state theory, at kT/h over the highest in free energy of the top and the two sides, with no tunnelling, diffusion or count of equivalent paths. Where two fragments meet, a constant is per site, and is to be multiplied by both coverages. The adsorbate's atoms vibrate harmonically on a rigid slab, with imaginary modes and those under 50 cm⁻¹ raised to that, which understates the entropy of what is loosely bound.", "°C": [200, 300, 400], "forward": {"rev-vdW-DF2_zero_point_change_to_the_top_eV": -0.08, "rev-vdW-DF2_prefactor_over_the_top_at_300_°C_per_s": "3.8e+13", "log10_rate_constant_per_s": {"rev-vdW-DF2": [7.2, 8.4, 9.3], "r²SCAN+rVV10": [6.5, 7.8, 8.8], "optB88-vdW": [6.9, 8.2, 9.1], "RPBE": [7.5, 8.6, 9.5], "range": [1.0, 0.8, 0.7], "range_without_RPBE": [0.7, 0.6, 0.5]}}, "backward": "In every method its free energy only falls, so it's at the theory's ceiling of kT/h, about 1e13 per s.", "from_the_gas": {"about": "Of an ideal gas that is trapped at every collision, and then either leaves or takes this step, on 15 sites a nm².", "collisions_per_site_and_s_at_10_Pa": [10000.0, 9300.0, 8600.0], "log10_chance_per_collision": {"rev-vdW-DF2": [0.0, 0.0, 0.0], "r²SCAN+rVV10": [0.0, 0.0, 0.0], "optB88-vdW": [0.0, 0.0, 0.0], "RPBE": [0.0, 0.0, 0.0], "range": [0.0, 0.0, 0.0], "range_without_RPBE": [0.0, 0.0, 0.0]}}}, "in_rev-vdW-DF2": {"apart": {"AlH(CH3)F*": "Al to 2 Al and 1 Ta; F to 1 Al; H to 1 Al", "Al(CH3)F*": "Al to 4 Al and 1 Ta; F to 1 Al", "H*": "H to 2 Al"}, "along_the_path": {"before": {"eV_against_the_top_on_the_structures_mesh": -0.6, "parting_Al1–H7_Å": 1.81, "bonded": "Al to 2 Al and 1 Ta; F to 1 Al; H to 1 Al"}, "top": {"eV_against_the_top_on_the_structures_mesh": 0.0, "parting_Al1–H7_Å": 2.96, "bonded": "Al to 4 Al and 1 Ta; F to 1 Al; H to 1 Al"}, "after": {"eV_against_the_top_on_the_structures_mesh": -0.02, "parting_Al1–H7_Å": 3.2, "bonded": "Al to 4 Al and 1 Ta; F to 1 Al; H to 2 Al"}}, "at_the_top": {"bonds_to_the_slab_Å": {"Al1–Ta(s)": [2.7], "Al1–Al(s)": [2.8, 2.86, 3.07, 3.12], "F6–Al(s)": [1.9], "H7–Al(s)": [1.72]}, "own_bonds_Å": {"Al1–C2": 1.96, "C2–H3": 1.1, "C2–H4": 1.1, "C2–H5": 1.1, "Al1–F6": 1.87}, "bader_charge_e": -1.09, "bader_charges_e": {"Al1": 1.39, "C2": -0.73, "H3": 0.01, "H4": -0.0, "H5": -0.0, "F6": -0.97, "H7": -0.79}, "work_function_eV": {"clean": 4.01, "with_it": 4.1}, "d_band_centre_of_the_bonded_atoms_when_clean_eV": 0.47, "largest_move_of_a_slab_atom_Å": 0.14, "wavenumbers_cm-1": "387i 40 60 95 114 155 179 216 327 437 533 626 632 656 1177 1328 1393 1395 2926 3000 3011", "structure_Å": "Al1 0.00 0.00 1.46; C2 -0.61 0.68 3.20; H3 -0.53 -0.10 3.97; H4 -1.66 1.00 3.15; H5 -0.01 1.55 3.53; F6 1.19 -1.37 1.88; H7 -2.48 -1.61 1.36; Ta(s) -0.03 0.16 -1.23; Al(s) 1.40 -2.02 0.11; Al(s) -1.42 2.34 -0.04; Al(s) -1.46 -2.01 0.04; Al(s) 1.35 2.33 -0.02"}}, "notes": ["No barrier was sought between the gas and its adsorbed state."], "run_times": ["a search for a fragment's poses with the learned potential PET-MAD (91 atoms): 505 s on 16 vCPUs (Intel Xeon).", "a search for a step's saddles with the learned potential PET-MAD (91 atoms): 1,242 s on 16 vCPUs (Intel Xeon).", "rev-vdW-DF2 search for a saddle and its ends in our DFT code, with the learned potential PET-MAD choosing the steps, 2 runs (91 atoms): 337 to 892 s each on 16 vCPUs (AMD EPYC, Intel Xeon).", "rev-vdW-DF2 relaxation of a slab in our DFT code (84 atoms): 35 s on 16 vCPUs (AMD EPYC).", "rev-vdW-DF2 single point on a slab in our DFT code, with a search for lower electronic states, 3 runs (84 to 91 atoms): 18 to 240 s each on 16 vCPUs (AMD EPYC).", "r²SCAN+rVV10 single point on a slab in our DFT code, with a search for lower electronic states, 2 runs (84 to 91 atoms): 126 to 210 s each on 16 vCPUs (AMD EPYC, Intel Xeon).", "optB88-vdW single point on a slab in our DFT code, with a search for lower electronic states, 2 runs (84 to 91 atoms): 29 to 58 s each on 16 vCPUs (AMD EPYC).", "RPBE single point on a slab in our DFT code, with a search for lower electronic states, 2 runs (84 to 91 atoms): 28 to 107 s each on 16 vCPUs (AMD EPYC, Intel Xeon).", "searches for saddles and their ends with a learned potential, and not DFT (91 atoms): 24 s on one shared H100.", "rev-vdW-DF2 force constants of an adsorbate by finite differences in our DFT code, 2 runs (91 atoms): 237 to 422 s each on 16 vCPUs (AMD EPYC)."]}